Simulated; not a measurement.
{"formula": "Zr2Ir4P3", "space_group": "P-62m", "property": "Mössbauer parameters", "of": {"nucleus": "193Ir"}, "method": {"name": "r²SCAN", "program": "dft", "known_error": "These runs use's own PAW data, which differ from the ground state's."}, "notes": ["Spin–orbit coupling is left out, which can move the gradients at and beside Ir. In our tests it moved some heavy elements' by next to nothing, and Bi's in Bi₂Se₃ by over half."], "structure": {"cell": {"a": 12.7, "c": 3.916}, "sites": [["Zr", "2c", "1/3", "2/3", 0], ["Zr", "3f", 0.4511, 0, 0], ["Zr", "3g", 0.824, 0, 0.5], ["Ir", "1a", 0, 0, 0], ["Ir", "3g", 0.2808, 0, 0.5], ["Ir", "6j", 0.1778, 0.365, 0], ["Ir", "6k", 0.141, 0.6456, 0.5], ["P", "3f", 0.1735, 0, 0], ["P", "3f", 0.6504, 0, 0], ["P", "6k", 0.1688, 0.4834, 0.5]], "relaxed_in": "r²SCAN", "starting_structure": "a guess, made by putting other elements into another crystal's structure, and relaxing or resizing it with learned potentials"}, "values": {"sites": {"Ir1": {"isomer_shift_mm_per_s": 0.72, "quadrupole_splitting_mm_per_s": 1.12, "Vzz_1e21_V_per_m2": 7.26, "asymmetry": 0, "Vzz_axis": "along c"}, "Ir2": {"isomer_shift_mm_per_s": -0.43, "quadrupole_splitting_mm_per_s": -3.03, "Vzz_1e21_V_per_m2": -19.6, "asymmetry": 0.12, "Vzz_axis": "at right angles to c"}, "Ir3": {"isomer_shift_mm_per_s": -0.65, "quadrupole_splitting_mm_per_s": -2.5, "Vzz_1e21_V_per_m2": -16.1, "asymmetry": 0.17, "Vzz_axis": "at right angles to c"}, "Ir4": {"isomer_shift_mm_per_s": -0.39, "quadrupole_splitting_mm_per_s": -3.12, "Vzz_1e21_V_per_m2": -18.8, "asymmetry": 0.69, "Vzz_axis": "at right angles to c"}}, "mean_isomer_shift_mm_per_s": -0.43}, "ground_state": {"method": "r²SCAN", "program": "dft", "energy_above_hull_meV_per_atom": 0, "magnetic_order": "none"}, "notes_on_the_results": {"notes": ["The parameters are for atoms at rest. Velocities are for the γ ray of 73 keV. The splitting has the sign of eQVzz, for the ground level's tabulated quadrupole moment Q of +751 mb (Stone, IAEA, INDC(NDS)-0833, 2021). A site's number counts its element's sites in the structure's order.", "By Löwdin's projections in the DFT code, Ir2's d orbitals hold 8.05 electrons, and dxy + dx²−y² − (dxz + dyz)/2 − dz² is −0.10, with z along the axis of Vzz; Ir3's d orbitals hold 8.07 electrons, and dxy + dx²−y² − (dxz + dyz)/2 − dz² is −0.06, with z along the axis of Vzz; Ir4's d orbitals hold 8.09 electrons, and dxy + dx²−y² − (dxz + dyz)/2 − dz² is +0.07, with z along the axis of Vzz. These counts move charge from anions to cations, so they compare only between sites with like neighbours, and to about 0.03 electron. A positive imbalance makes Vzz more positive, but uneven p orbitals, which aren't counted, often outweigh it.", "The isomer shift is against Ir metal, from the density at the nucleus by a straight line that is fitted to the measured shifts of 7 sites. So few sites make the known error itself unsure, and five of them are complex ions, which we calculated in salts of our own choice."]}, "run_times": {"this_property": ["r²SCAN single point with electric field gradients (36 atoms, 208 k-points): 2.1 min on 4 vCPUs (Intel Xeon).", "r²SCAN single point with electric field gradients on a coarser k-mesh as a check (36 atoms, 176 k-points): 2.1 min on 4 vCPUs (Intel Xeon).", "r²SCAN single point (36 atoms, 208 k-points): 67 s on 16 vCPUs (Intel Xeon).", "Together these used 34 vCPU-minutes."]}}